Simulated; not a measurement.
{"material": "amorphous Al₂O₃ on Ge₇Sn", "family": "amorphous insulators on silicon, germanium and other cubic channels", "design": {"channel": "Ge7Sn", "host": "Al", "guest": null, "share": 0.5, "nitrogen": 0}, "what": "one periodic stack of amorphous Al₂O₃ and Ge₇Sn(001), with two interfaces", "formula": "Al64Sn12Ge76O112", "method": "A stack is periodic, with two abrupt interfaces on Ge₇Sn(001), and has no native oxide, interlayer, hydrogen or fixed charge. The insulator has just enough extra anions to take the electrons of the faces' cut bonds. The channel is an unstrained, ordered cell of eight atoms, and not a random alloy. The insulator was melted and quenched between the faces by the learned potential PET-MAD, with every mass set to 25 u, under restraints that keep the channel whole, its back bonds free of anions, the anions apart and the film unpolarised. Then r²SCAN relaxed it for up to about eight steps at one k-point, with the channel's inner planes held, and lined up the two sides by the potentials at their atoms. The insulator's edges are medians over 6 cells of the glass alone, which PET-MAD quenched and r²SCAN relaxed. They are from PBE0 with 1/ε∞ of exact exchange, in one snapshot of PET-MAD's zero-point and 300 K vibrations. The channel's edges are HSE06's at r²SCAN's lattice, with the valence edge raised as spin–orbit coupling raises r²SCAN's. The code is our DFT code, but for the channel's lattice and spin–orbit shift and the glass's ε∞, which are VASP's.", "check_against_measurements": {"summary": "This method failed its check, against internal photoemission from one group on 12 channels and photoemission from seven groups on silicon. Between channels, a change in the insulator's conduction edge over the channel's valence edge was 0.68 eV off (root mean square), where 0.5 was allowed and predicting no change gives 0.70. A change of insulator was 0.69 eV off for electrons, against 0.64, and 0.87 for holes, against 0.92. Without silica, both were about twice as far off as predicting no change. Against internal photoemission, the conduction edges of insulators other than silica lay 0.5 eV too low on silicon, on average, and 0.5 eV too high on germanium. Barriers for holes were 0.7 eV too high on average, and Al₂O₃'s and HfO₂'s on silicon 0.9 to 2.3 eV too high. Nine of the alloy channels weren't compared, SiGe among them. The channel's gap, which the barrier for electrons subtracts, is unchecked, as are the density, the permittivity and the bonds.", "properties": {}}, "caveats": ["The potential feels no long-range field, and it sets where the ions near the interface end up, and so the interface's dipole. Melting eight pairs again in r²SCAN moved their mean barriers by up to 0.7 eV, and the standard errors leave that out.", "A stack has a gap if r²SCAN gives it over 0.3 eV at its one k-point. The others are averaged in, and the mean is unsound if they are the majority.", "By our own rule, a cell is partly crystallised if its cations' strongest Bragg peak is over half a perfect crystal's. Glassy ones have 0.15 to 0.4 of it, and some lie between.", "The hybrid's gaps of these glasses can miss those of real films by about 2 eV either way. Silica's is 9.9 eV against a measured 8.9 (Afanas'ev and Stesmans, 2000)."], "caution": "Some of these results are doubtful; see the notes after them.", "against_photoemission": "In this design's mean, the insulator's conduction edge over the channel's valence edge is 0.32 eV above one group's measured value, and the barrier for holes is 0.88 eV above what follows from that group's gap of the insulator.", "this_stack": {"electron_barrier_ev": 2.959, "hole_barrier_ev": 4.272, "r2scan_gap_at_one_k_point_ev": 0.34}, "mean_of_all_stacks": {"electron_barrier_ev": 3.149, "hole_barrier_ev": 4.082, "percent_with_a_gap": 90.0}, "partly_crystallised": false, "strongest_bragg_peak_of_the_cations": 0.165, "mean_atom_of_the_channel_faces": {"bonds_to_insulator_anions": 2.062, "bonds_to_insulator_cations": 0.062, "bonds_along_the_face": 0.0, "share_with_under_four_bonds": 0.0}, "largest_force_left_ev_angstrom": 0.143, "quench_ps": 13.8, "structure_from_learned_potential": {"lattice_angstrom": [[11.592, 0.0, 0.0], [0.0, 11.592, 0.0], [0.0, 0.0, 31.705]], "sites_fractional": [["Ge", 0.0322, 0.04, 0.4661], ["Ge", 0.2401, 0.2404, 0.4578], ["Ge", 0.0488, 0.4965, 0.4666], ["Ge", 0.1932, 0.7456, 0.4645], ["Ge", 0.4985, 0.963, 0.461], ["Ge", 0.726, 0.3011, 0.4611], ["Ge", 0.5246, 0.5342, 0.4584], ["Ge", 0.7722, 0.7882, 0.4606], ["Ge", 0.1376, 0.3773, 0.4098], ["Sn", 0.3862, 0.1169, 0.4157], ["Ge", 0.1082, 0.8873, 0.4139], ["Sn", 0.3604, 0.644, 0.419], ["Ge", 0.6153, 0.3943, 0.4066], ["Sn", 0.8698, 0.149, 0.4226], ["Ge", 0.6344, 0.8762, 0.4106], ["Sn", 0.8802, 0.6123, 0.424], ["Ge", 0.0028, 0.2561, 0.3677], ["Ge", 0.2481, 0.9956, 0.3676], ["Ge", 0.9947, 0.749, 0.3692], ["Ge", 0.2545, 0.5038, 0.3659], ["Ge", 0.5015, 0.2541, 0.3659], ["Ge", 0.7546, 0.0084, 0.3686], ["Ge", 0.5036, 0.7545, 0.3674], ["Ge", 0.7534, 0.5048, 0.3662], ["Ge", 0.125, 0.125, 0.3214], ["Ge", 0.375, 0.375, 0.3214], ["Ge", 0.125, 0.625, 0.3214], ["Ge", 0.375, 0.875, 0.3214], ["Ge", 0.625, 0.125, 0.3214], ["Ge", 0.875, 0.375, 0.3214], ["Ge", 0.625, 0.625, 0.3214], ["Ge", 0.875, 0.875, 0.3214], ["Ge", 0.0041, 0.9959, 0.2772], ["Ge", 0.2459, 0.2541, 0.2772], ["Ge", 0.0041, 0.4959, 0.2772], ["Ge", 0.2459, 0.7541, 0.2772], ["Ge", 0.5041, 0.9959, 0.2772], ["Ge", 0.7459, 0.2541, 0.2772], ["Ge", 0.5041, 0.4959, 0.2772], ["Ge", 0.7459, 0.7541, 0.2772], ["Ge", 0.125, 0.375, 0.23], ["Sn", 0.375, 0.125, 0.23], ["Ge", 0.125, 0.875, 0.23], ["Sn", 0.375, 0.625, 0.23], ["Ge", 0.625, 0.375, 0.23], ["Sn", 0.875, 0.125, 0.23], ["Ge", 0.625, 0.875, 0.23], ["Sn", 0.875, 0.625, 0.23], ["Ge", 0.0041, 0.2541, 0.1828], ["Ge", 0.2459, 0.9959, 0.1828], ["Ge", 0.0041, 0.7541, 0.1828], ["Ge", 0.2459, 0.4959, 0.1828], ["Ge", 0.5041, 0.2541, 0.1828], ["Ge", 0.7459, 0.9959, 0.1828], ["Ge", 0.5041, 0.7541, 0.1828], ["Ge", 0.7459, 0.4959, 0.1828], ["Ge", 0.125, 0.125, 0.1386], ["Ge", 0.375, 0.375, 0.1386], ["Ge", 0.125, 0.625, 0.1386], ["Ge", 0.375, 0.875, 0.1386], ["Ge", 0.625, 0.125, 0.1386], ["Ge", 0.875, 0.375, 0.1386], ["Ge", 0.625, 0.625, 0.1386], ["Ge", 0.875, 0.875, 0.1386], ["Ge", 0.9777, 0.0212, 0.0919], ["Ge", 0.2512, 0.2513, 0.0966], ["Ge", 0.0056, 0.4933, 0.0901], ["Ge", 0.2429, 0.7564, 0.0936], ["Ge", 0.5072, 0.9938, 0.0983], ["Ge", 0.7466, 0.2598, 0.0919], ["Ge", 0.4849, 0.5123, 0.0929], ["Ge", 0.7659, 0.7417, 0.0953], ["Ge", 0.1325, 0.36, 0.0464], ["Sn", 0.399, 0.138, 0.0515], ["Ge", 0.1159, 0.8933, 0.0564], ["Sn", 0.3465, 0.6274, 0.0359], ["Ge", 0.6291, 0.4024, 0.0529], ["Sn", 0.8405, 0.1535, 0.0249], ["Ge", 0.6397, 0.8751, 0.0598], ["Sn", 0.9041, 0.6399, 0.0381], ["Ge", 0.0477, 0.2163, 0.9952], ["Ge", 0.2446, 0.0132, 0.0137], ["Ge", 0.0522, 0.7838, 0.9949], ["Ge", 0.2537, 0.445, 0.9879], ["Ge", 0.5186, 0.2827, 0.0042], ["Ge", 0.6949, 0.9941, 0.9997], ["Ge", 0.5226, 0.7562, 0.0152], ["Ge", 0.72, 0.5455, 0.0047], ["O", 0.9127, 0.1784, 0.837], ["O", 0.2023, 0.8338, 0.5126], ["Al", 0.8754, 0.9381, 0.9316], ["Al", 0.9351, 0.1301, 0.7226], ["O", 0.5323, 0.1005, 0.8196], ["Al", 0.4125, 0.0461, 0.7887], ["Al", 0.9735, 0.4801, 0.6289], ["O", 0.8789, 0.8996, 0.4723], ["Al", 0.2884, 0.9668, 0.6096], ["Al", 0.7277, 0.2742, 0.7611], ["O", 0.6002, 0.6539, 0.4792], ["Al", 0.1151, 0.3194, 0.9028], ["O", 0.0635, 0.97, 0.8355], ["O", 0.0641, 0.4058, 0.863], ["O", 0.342, 0.4297, 0.7467], ["O", 0.4052, 0.2835, 0.8729], ["O", 0.0186, 0.0012, 0.5238], ["O", 0.6508, 0.886, 0.8371], ["O", 0.3456, 0.8481, 0.6376], ["O", 0.1142, 0.7354, 0.7758], ["O", 0.0434, 0.1335, 0.7597], ["O", 0.6572, 0.446, 0.6463], ["O", 0.245, 0.2659, 0.6227], ["Al", 0.4324, 0.4225, 0.7005], ["Al", 0.7748, 0.2106, 0.8527], ["O", 0.3838, 0.212, 0.7872], ["O", 0.1426, 0.1419, 0.4822], ["O", 0.7777, 0.2666, 0.9737], ["Al", 0.8636, 0.6872, 0.6789], ["Al", 0.4604, 0.0143, 0.9526], ["O", 0.1474, 0.9722, 0.5867], ["O", 0.2348, 0.6274, 0.6274], ["Al", 0.614, 0.8569, 0.7839], ["O", 0.7448, 0.9099, 0.9582], ["Al", 0.922, 0.2161, 0.6277], ["O", 0.3728, 0.1415, 0.9376], ["O", 0.4639, 0.8999, 0.7926], ["O", 0.3586, 0.6675, 0.7571], ["O", 0.5737, 0.0596, 0.6749], ["O", 0.8035, 0.1603, 0.7433], ["O", 0.9008, 0.6122, 0.6282], ["Al", 0.5278, 0.8098, 0.9201], ["O", 0.9633, 0.5571, 0.7909], ["O", 0.2144, 0.2515, 0.7118], ["Al", 0.9092, 0.4642, 0.7495], ["O", 0.7998, 0.3058, 0.8961], ["Al", 0.8408, 0.9272, 0.5263], ["Al", 0.1997, 0.5414, 0.6699], ["O", 0.0888, 0.724, 0.5748], ["Al", 0.7262, 0.3409, 0.6186], ["Al", 0.6928, 0.5727, 0.903], ["O", 0.3917, 0.7447, 0.9161], ["Al", 0.5991, 0.019, 0.8606], ["O", 0.9824, 0.2245, 0.6806], ["O", 0.383, 0.3547, 0.988], ["O", 0.4099, 0.63, 0.8347], ["O", 0.0477, 0.3932, 0.5067], ["O", 0.706, 0.7035, 0.6759], ["Al", 0.524, 0.958, 0.5566], ["O", 0.6148, 0.6511, 0.9906], ["O", 0.9864, 0.8586, 0.9551], ["Al", 0.9439, 0.8652, 0.8343], ["Al", 0.6673, 0.0727, 0.6334], ["O", 0.7517, 0.4247, 0.4929], ["Al", 0.5308, 0.2565, 0.8013], ["O", 0.8551, 0.876, 0.8812], ["O", 0.633, 0.2186, 0.4923], ["O", 0.6216, 0.4454, 0.8874], ["O", 0.2181, 0.9351, 0.8996], ["O", 0.5154, 0.8565, 0.9725], ["O", 0.9475, 0.063, 0.6166], ["Al", 0.6526, 0.8548, 0.6856], ["O", 0.4947, 0.6491, 0.6305], ["O", 0.4487, 0.3602, 0.5818], ["O", 0.2985, 0.306, 0.5026], ["O", 0.2089, 0.5427, 0.8105], ["Al", 0.3514, 0.621, 0.8865], ["O", 0.5946, 0.0705, 0.5845], ["O", 0.2312, 0.3638, 0.9373], ["O", 0.9145, 0.0804, 0.9377], ["Al", 0.3675, 0.7082, 0.6158], ["Al", 0.1871, 0.6037, 0.5735], ["Al", 0.2091, 0.942, 0.8434], ["O", 0.5225, 0.5489, 0.7055], ["O", 0.7354, 0.9362, 0.6459], ["O", 0.4054, 0.8507, 0.479], ["O", 0.7345, 0.8034, 0.5174], ["O", 0.5071, 0.4513, 0.5075], ["Al", 0.2808, 0.2927, 0.7597], ["Al", 0.8743, 0.2202, 0.9324], ["O", 0.7029, 0.1046, 0.881], ["O", 0.5686, 0.0749, 0.9855], ["Al", 0.3844, 0.2988, 0.9304], ["O", 0.328, 0.4577, 0.662], ["O", 0.2544, 0.4515, 0.5633], ["Al", 0.4094, 0.76, 0.8033], ["O", 0.9098, 0.99, 0.7019], ["O", 0.5114, 0.956, 0.9023], ["O", 0.0629, 0.4963, 0.5849], ["O", 0.7787, 0.4071, 0.7498], ["Al", 0.671, 0.1536, 0.5403], ["O", 0.0209, 0.731, 0.8474], ["O", 0.6837, 0.3082, 0.5663], ["O", 0.0384, 0.2353, 0.579], ["O", 0.0132, 0.2858, 0.9442], ["Al", 0.0441, 0.0834, 0.5722], ["O", 0.3149, 0.9555, 0.9679], ["Al", 0.0858, 0.8642, 0.5492], ["Al", 0.6238, 0.7004, 0.5326], ["Al", 0.2899, 0.2097, 0.8419], ["O", 0.4188, 0.0496, 0.7317], ["O", 0.8804, 0.3653, 0.6216], ["Al", 0.1024, 0.369, 0.5567], ["O", 0.1283, 0.6181, 0.4906], ["O", 0.8247, 0.7581, 0.8135], ["O", 0.2726, 0.868, 0.7211], ["O", 0.6628, 0.5751, 0.559], ["O", 0.3203, 0.6944, 0.561], ["O", 0.3993, 0.4901, 0.9043], ["Al", 0.9536, 0.734, 0.5996], ["Al", 0.2416, 0.7935, 0.9233], ["O", 0.1901, 0.186, 0.8875], ["O", 0.5481, 0.298, 0.9476], ["O", 0.1842, 0.7414, 0.9713], ["O", 0.3709, 0.957, 0.5627], ["Al", 0.9057, 0.6396, 0.8326], ["O", 0.4308, 0.2678, 0.6864], ["O", 0.151, 0.6333, 0.7098], ["Al", 0.6528, 0.4388, 0.5358], ["O", 0.8952, 0.9583, 0.7916], ["Al", 0.1046, 0.423, 0.8106], ["O", 0.9255, 0.8474, 0.5636], ["O", 0.8088, 0.6197, 0.8736], ["O", 0.9116, 0.7655, 0.7277], ["Al", 0.5147, 0.1547, 0.7103], ["Al", 0.8569, 0.8995, 0.7438], ["O", 0.5797, 0.2489, 0.7466], ["Al", 0.2344, 0.0748, 0.9265], ["Al", 0.3864, 0.3892, 0.5335], ["Al", 0.8906, 0.9511, 0.6489], ["O", 0.6333, 0.718, 0.8984], ["O", 0.7614, 0.193, 0.635], ["Al", 0.607, 0.5827, 0.6554], ["O", 0.2054, 0.3052, 0.8077], ["O", 0.2095, 0.6754, 0.8859], ["O", 0.2953, 0.0569, 0.827], ["O", 0.7914, 0.0622, 0.5407], ["O", 0.9337, 0.8082, 0.6476], ["O", 0.5607, 0.7162, 0.7772], ["Al", 0.2974, 0.2005, 0.667], ["O", 0.5641, 0.0129, 0.508], ["O", 0.681, 0.2766, 0.8157], ["Al", 0.1621, 0.6909, 0.8303], ["O", 0.5062, 0.8222, 0.6994], ["O", 0.5216, 0.804, 0.5531], ["O", 0.7306, 0.4957, 0.9509], ["O", 0.7026, 0.8897, 0.7388], ["Al", 0.328, 0.3852, 0.6113], ["O", 0.9255, 0.5659, 0.7089], ["Al", 0.3785, 0.931, 0.691], ["Al", 0.3607, 0.523, 0.7934], ["Al", 0.6892, 0.3504, 0.9318], ["Al", 0.7448, 0.7806, 0.8622], ["Al", 0.4841, 0.4204, 0.8667], ["Al", 0.016, 0.6596, 0.7431], ["Al", 0.2269, 0.7407, 0.7387], ["Al", 0.0801, 0.321, 0.7043], ["O", 0.473, 0.417, 0.8117], ["Al", 0.984, 0.0819, 0.806], ["O", 0.2698, 0.8108, 0.8239], ["O", 0.0447, 0.3877, 0.7538], ["O", 0.155, 0.1082, 0.9767], ["O", 0.3157, 0.0527, 0.6556], ["Al", 0.3598, 0.8209, 0.5315], ["O", 0.085, 0.4384, 0.6668], ["Al", 0.4964, 0.6862, 0.7281]]}, "structure_after_r2scan": {"lattice_angstrom": [[11.592, 0.0, 0.0], [0.0, 11.592, 0.0], [0.0, 0.0, 31.705]], "sites_fractional": [["Ge", 0.0311, 0.031, 0.4632], ["Ge", 0.237, 0.2334, 0.454], ["Ge", 0.0447, 0.4871, 0.4624], ["Ge", 0.191, 0.7371, 0.4601], ["Ge", 0.4985, 0.9572, 0.4591], ["Ge", 0.7258, 0.2918, 0.4576], ["Ge", 0.5231, 0.5225, 0.4562], ["Ge", 0.77, 0.7779, 0.457], ["Ge", 0.137, 0.3721, 0.4073], ["Sn", 0.3856, 0.1109, 0.4149], ["Ge", 0.1062, 0.881, 0.412], ["Sn", 0.3612, 0.6368, 0.4187], ["Ge", 0.6146, 0.387, 0.4046], ["Sn", 0.872, 0.1451, 0.4215], ["Ge", 0.6342, 0.8715, 0.4092], ["Sn", 0.8762, 0.6033, 0.4231], ["Ge", 0.0016, 0.2536, 0.3659], ["Ge", 0.2462, 0.9922, 0.3664], ["Ge", 0.9916, 0.7447, 0.368], ["Ge", 0.2536, 0.5015, 0.3646], ["Ge", 0.4983, 0.2499, 0.3645], ["Ge", 0.7536, 0.0064, 0.3678], ["Ge", 0.5016, 0.7515, 0.3667], ["Ge", 0.7504, 0.5009, 0.3646], ["Ge", 0.125, 0.125, 0.3214], ["Ge", 0.375, 0.375, 0.3214], ["Ge", 0.125, 0.625, 0.3214], ["Ge", 0.375, 0.875, 0.3214], ["Ge", 0.625, 0.125, 0.3214], ["Ge", 0.875, 0.375, 0.3214], ["Ge", 0.625, 0.625, 0.3214], ["Ge", 0.875, 0.875, 0.3214], ["Ge", 0.0041, 0.9959, 0.2772], ["Ge", 0.2459, 0.2541, 0.2772], ["Ge", 0.0041, 0.4959, 0.2772], ["Ge", 0.2459, 0.7541, 0.2772], ["Ge", 0.5041, 0.9959, 0.2772], ["Ge", 0.7459, 0.2541, 0.2772], ["Ge", 0.5041, 0.4959, 0.2772], ["Ge", 0.7459, 0.7541, 0.2772], ["Ge", 0.125, 0.375, 0.23], ["Sn", 0.375, 0.125, 0.23], ["Ge", 0.125, 0.875, 0.23], ["Sn", 0.375, 0.625, 0.23], ["Ge", 0.625, 0.375, 0.23], ["Sn", 0.875, 0.125, 0.23], ["Ge", 0.625, 0.875, 0.23], ["Sn", 0.875, 0.625, 0.23], ["Ge", 0.0041, 0.2541, 0.1828], ["Ge", 0.2459, 0.9959, 0.1828], ["Ge", 0.0041, 0.7541, 0.1828], ["Ge", 0.2459, 0.4959, 0.1828], ["Ge", 0.5041, 0.2541, 0.1828], ["Ge", 0.7459, 0.9959, 0.1828], ["Ge", 0.5041, 0.7541, 0.1828], ["Ge", 0.7459, 0.4959, 0.1828], ["Ge", 0.125, 0.125, 0.1386], ["Ge", 0.375, 0.375, 0.1386], ["Ge", 0.125, 0.625, 0.1386], ["Ge", 0.375, 0.875, 0.1386], ["Ge", 0.625, 0.125, 0.1386], ["Ge", 0.875, 0.375, 0.1386], ["Ge", 0.625, 0.625, 0.1386], ["Ge", 0.875, 0.875, 0.1386], ["Ge", 0.9885, 0.008, 0.0937], ["Ge", 0.2518, 0.2506, 0.0959], ["Ge", 0.0045, 0.4924, 0.0896], ["Ge", 0.2449, 0.7502, 0.0929], ["Ge", 0.5058, 0.9939, 0.0982], ["Ge", 0.7486, 0.2576, 0.0921], ["Ge", 0.4909, 0.5013, 0.0911], ["Ge", 0.7649, 0.7425, 0.0944], ["Ge", 0.1267, 0.3518, 0.0457], ["Sn", 0.3952, 0.1344, 0.0502], ["Ge", 0.1173, 0.8814, 0.0539], ["Sn", 0.3492, 0.6165, 0.0354], ["Ge", 0.6271, 0.3854, 0.0476], ["Sn", 0.8558, 0.1255, 0.0363], ["Ge", 0.6332, 0.8713, 0.0586], ["Sn", 0.898, 0.6335, 0.0359], ["Ge", 0.0407, 0.2047, 0.9954], ["Ge", 0.2441, 0.0061, 0.0136], ["Ge", 0.0465, 0.7753, 0.9925], ["Ge", 0.2591, 0.4239, 0.9896], ["Ge", 0.5294, 0.2513, 0.9982], ["Ge", 0.699, 0.9908, 0.9994], ["Ge", 0.5211, 0.7492, 0.0134], ["Ge", 0.7148, 0.5356, 0.0017], ["O", 0.9058, 0.166, 0.8307], ["O", 0.2004, 0.8205, 0.5094], ["Al", 0.8712, 0.9298, 0.9289], ["Al", 0.9281, 0.1122, 0.7195], ["O", 0.5255, 0.0841, 0.8172], ["Al", 0.4059, 0.03, 0.7865], ["Al", 0.9688, 0.4627, 0.6261], ["O", 0.8784, 0.887, 0.4683], ["Al", 0.2831, 0.9505, 0.6075], ["Al", 0.7218, 0.2551, 0.759], ["O", 0.5987, 0.6434, 0.4759], ["Al", 0.1095, 0.3044, 0.9034], ["O", 0.058, 0.9558, 0.8335], ["O", 0.0605, 0.3872, 0.8621], ["O", 0.3339, 0.413, 0.7443], ["O", 0.3972, 0.2692, 0.8706], ["O", 0.018, 0.9878, 0.5204], ["O", 0.6434, 0.8725, 0.8344], ["O", 0.343, 0.8319, 0.6347], ["O", 0.1082, 0.7168, 0.7729], ["O", 0.0383, 0.1157, 0.7557], ["O", 0.6512, 0.429, 0.6427], ["O", 0.2402, 0.2458, 0.6201], ["Al", 0.4241, 0.4058, 0.6981], ["Al", 0.7721, 0.1962, 0.8507], ["O", 0.378, 0.195, 0.7844], ["O", 0.14, 0.1341, 0.4783], ["O", 0.7597, 0.2615, 0.9705], ["Al", 0.859, 0.6696, 0.6752], ["Al", 0.4584, 0.0033, 0.9511], ["O", 0.1424, 0.9554, 0.5843], ["O", 0.2315, 0.6126, 0.6252], ["Al", 0.6079, 0.8397, 0.7814], ["O", 0.743, 0.9047, 0.9577], ["Al", 0.9153, 0.2003, 0.6251], ["O", 0.3699, 0.1291, 0.9358], ["O", 0.4567, 0.8827, 0.7897], ["O", 0.3516, 0.651, 0.7547], ["O", 0.5648, 0.0454, 0.6717], ["O", 0.7952, 0.1419, 0.7389], ["O", 0.8974, 0.5956, 0.6245], ["Al", 0.5187, 0.7981, 0.9181], ["O", 0.9509, 0.5457, 0.787], ["O", 0.2077, 0.2351, 0.7095], ["Al", 0.9011, 0.4481, 0.7468], ["O", 0.797, 0.2922, 0.8935], ["Al", 0.8407, 0.9137, 0.5223], ["Al", 0.1939, 0.5238, 0.667], ["O", 0.0851, 0.7067, 0.5711], ["Al", 0.7203, 0.3242, 0.6146], ["Al", 0.684, 0.5628, 0.9], ["O", 0.3843, 0.7295, 0.9143], ["Al", 0.5933, 0.0053, 0.8582], ["O", 0.9756, 0.208, 0.6779], ["O", 0.3852, 0.3354, 0.9863], ["O", 0.401, 0.6137, 0.8324], ["O", 0.0445, 0.385, 0.503], ["O", 0.701, 0.6856, 0.6723], ["Al", 0.5188, 0.9441, 0.555], ["O", 0.6138, 0.6465, 0.9881], ["O", 0.9842, 0.8504, 0.9518], ["Al", 0.9377, 0.8519, 0.832], ["Al", 0.6616, 0.0576, 0.6314], ["O", 0.7514, 0.4147, 0.4894], ["Al", 0.5245, 0.2394, 0.7991], ["O", 0.8488, 0.863, 0.8791], ["O", 0.6326, 0.2043, 0.4866], ["O", 0.6164, 0.4347, 0.8835], ["O", 0.2133, 0.9198, 0.8982], ["O", 0.5098, 0.8496, 0.9701], ["O", 0.9415, 0.0475, 0.6136], ["Al", 0.6477, 0.8354, 0.683], ["O", 0.4912, 0.6318, 0.6264], ["O", 0.4426, 0.3384, 0.5789], ["O", 0.2973, 0.3002, 0.498], ["O", 0.2006, 0.5244, 0.8083], ["Al", 0.3442, 0.6052, 0.8846], ["O", 0.5936, 0.0538, 0.5821], ["O", 0.226, 0.3523, 0.9378], ["O", 0.9086, 0.0719, 0.9332], ["Al", 0.364, 0.6922, 0.6129], ["Al", 0.1845, 0.5879, 0.5718], ["Al", 0.2032, 0.9265, 0.8421], ["O", 0.5144, 0.5329, 0.7023], ["O", 0.7293, 0.9205, 0.644], ["O", 0.4054, 0.845, 0.4767], ["O", 0.7318, 0.7932, 0.5135], ["O", 0.5072, 0.4392, 0.5056], ["Al", 0.2743, 0.2749, 0.7575], ["Al", 0.8626, 0.2107, 0.9342], ["O", 0.6994, 0.0888, 0.8777], ["O", 0.5713, 0.0728, 0.982], ["Al", 0.3805, 0.2867, 0.9286], ["O", 0.3217, 0.4394, 0.6588], ["O", 0.2516, 0.4368, 0.5608], ["Al", 0.4017, 0.7438, 0.8011], ["O", 0.9051, 0.9718, 0.699], ["O", 0.5051, 0.9443, 0.9], ["O", 0.06, 0.4798, 0.5826], ["O", 0.7724, 0.3878, 0.7469], ["Al", 0.6624, 0.1313, 0.5341], ["O", 0.0127, 0.7158, 0.8442], ["O", 0.6797, 0.2948, 0.5619], ["O", 0.0346, 0.22, 0.5749], ["O", 0.0059, 0.2748, 0.9451], ["Al", 0.04, 0.0679, 0.5697], ["O", 0.3095, 0.9482, 0.9668], ["Al", 0.0837, 0.8482, 0.5459], ["Al", 0.6234, 0.6889, 0.5292], ["Al", 0.2831, 0.1933, 0.8409], ["O", 0.4126, 0.0321, 0.7294], ["O", 0.875, 0.3489, 0.618], ["Al", 0.0962, 0.3548, 0.5529], ["O", 0.1233, 0.6105, 0.4841], ["O", 0.8166, 0.7479, 0.8104], ["O", 0.2659, 0.8497, 0.7175], ["O", 0.6651, 0.564, 0.5553], ["O", 0.3169, 0.6801, 0.5582], ["O", 0.3928, 0.474, 0.9019], ["Al", 0.9494, 0.7177, 0.5958], ["Al", 0.233, 0.7767, 0.9212], ["O", 0.1852, 0.1715, 0.8874], ["O", 0.5427, 0.2863, 0.9418], ["O", 0.1771, 0.727, 0.9692], ["O", 0.3661, 0.942, 0.5606], ["Al", 0.8954, 0.6276, 0.8289], ["O", 0.4236, 0.2513, 0.6843], ["O", 0.1448, 0.616, 0.7067], ["Al", 0.6544, 0.4271, 0.5326], ["O", 0.8928, 0.9426, 0.7882], ["Al", 0.0997, 0.402, 0.8096], ["O", 0.9239, 0.8314, 0.5594], ["O", 0.7988, 0.6094, 0.8698], ["O", 0.906, 0.7482, 0.7238], ["Al", 0.5078, 0.1382, 0.7082], ["Al", 0.8517, 0.8813, 0.7411], ["O", 0.5737, 0.2313, 0.7445], ["Al", 0.2314, 0.0594, 0.9266], ["Al", 0.385, 0.3766, 0.5309], ["Al", 0.885, 0.935, 0.646], ["O", 0.6251, 0.7082, 0.8959], ["O", 0.7556, 0.1775, 0.632], ["Al", 0.6012, 0.5654, 0.6525], ["O", 0.1988, 0.2851, 0.8056], ["O", 0.2023, 0.6598, 0.8833], ["O", 0.2886, 0.0412, 0.825], ["O", 0.7884, 0.0482, 0.5353], ["O", 0.9262, 0.792, 0.6434], ["O", 0.5543, 0.699, 0.7751], ["Al", 0.2905, 0.1827, 0.6651], ["O", 0.5581, 0.0092, 0.5076], ["O", 0.6748, 0.259, 0.8134], ["Al", 0.1541, 0.6743, 0.8276], ["O", 0.501, 0.8039, 0.6968], ["O", 0.5196, 0.7914, 0.5494], ["O", 0.7237, 0.4892, 0.9474], ["O", 0.6971, 0.871, 0.7361], ["Al", 0.3224, 0.3648, 0.6084], ["O", 0.9193, 0.5479, 0.7053], ["Al", 0.3733, 0.9139, 0.6887], ["Al", 0.3526, 0.5058, 0.7912], ["Al", 0.6854, 0.3415, 0.9285], ["Al", 0.7378, 0.7688, 0.8598], ["Al", 0.4783, 0.405, 0.8642], ["Al", 0.009, 0.6419, 0.7401], ["Al", 0.2198, 0.7235, 0.7357], ["Al", 0.0728, 0.3038, 0.7025], ["O", 0.465, 0.4005, 0.8092], ["Al", 0.9804, 0.0665, 0.8025], ["O", 0.2617, 0.7952, 0.8215], ["O", 0.0376, 0.372, 0.752], ["O", 0.151, 0.0989, 0.9767], ["O", 0.3094, 0.0351, 0.6537], ["Al", 0.3568, 0.8072, 0.5283], ["O", 0.0794, 0.4203, 0.6643], ["Al", 0.4903, 0.6691, 0.7261]]}, "definitions": "The barrier for holes is the channel's valence edge less the insulator's, and that for electrons is the insulator's conduction edge less the channel's. By our own rule, the glass's valence edge passes over one filled level for every 20 anions, which in oxides usually puts it 0.2 to 0.7 eV under the highest, and with nitrogen can put it further. Its conduction edge passes over up to as many empty levels that are spread over fewer than ten atoms.", "notes_on_the_results": {"caveats": ["The channel has next to no gap in this calculation, and any that the real one has would lower the barrier for electrons."]}, "run_times": ["r²SCAN and HSE06 on the channel's crystal in our DFT code (8 atoms): 55 s on 16 vCPUs (Intel Xeon).", "melt, quench and vibrations of the glass with PET-MAD, 6 runs (125 atoms): 1,840 to 2,189 s each on 4 vCPUs (Intel Xeon).", "r²SCAN relaxation of the glass in our DFT code, 6 runs (125 atoms): 111 to 282 s each on 16 vCPUs (AMD EPYC, Intel Xeon).", "levels of the glass in our DFT code, once with HSE06 and twice with dielectric-dependent PBE0, 6 runs (125 atoms): 141 to 354 s each on 16 vCPUs (AMD EPYC, Intel Xeon).", "melt and quench of the insulator on the channel with PET-MAD, 10 runs (264 atoms): 916 to 7,910 s each on 16 vCPUs (AMD EPYC, Intel Xeon).", "r²SCAN relaxation of the stack in our DFT code, 10 runs (264 atoms): 167 to 1,078 s each on 16 vCPUs (AMD EPYC, Intel Xeon)."]}